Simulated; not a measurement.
{"formula": "Zr3N2", "space_group": "R-3c", "property": "electric field gradients and quadrupole couplings", "method": {"name": "r²SCAN", "program": "dft", "known_error": "In our tests on 74 crystals, 83 quadrupole couplings of various elements lay typically 10% from the measured ones, and within 25% four times in five, though small ones can be far off."}, "notes": ["The gradients are for atoms at rest. Vzz is the tensor's principal value of largest size. A coupling is the size of eQVzz/h, for the isotope's tabulated quadrupole moment Q (Stone, IAEA, INDC(NDS)-0833, 2021)."], "caution": "Some of these results are doubtful; see the notes after them.", "values": {"sites": {"Zr": {"Vzz_1e21_V_per_m2": 7.32, "asymmetry": 0.45, "isotope": "91Zr", "quadrupole_coupling_size_MHz": 31.2, "highest_NQR_line_MHz": 9.01}, "N": {"Vzz_1e21_V_per_m2": -0.61, "asymmetry": 0.0, "Vzz_axis": "along c", "isotope": "14N", "quadrupole_coupling_size_MHz": 0.304, "highest_NQR_line_MHz": 0.228}}}, "structure": {"cell": {"a": 5.646, "c": 15.712}, "sites": [["Zr", "18e", 0.3252, 0, 0.25], ["N", "12c", 0, 0, 0.1615]], "relaxed_in": "r²SCAN", "starting_structure": "a calculated one from the Materials Project"}, "ground_state": {"method": "r²SCAN", "program": "dft", "energy_above_hull_meV_per_atom": 31, "magnetic_order": "none"}, "notes_on_the_results": {"notes": ["By Löwdin's projections, N's p orbital along the axis of Vzz holds 1.40 electrons, and the two across it 1.40 each on average. These counts move charge from anions to cations, so they compare only between sites with like neighbours, and to about 0.03 electron. In our tests an imbalance of under 0.2 electron followed the gradient poorly.", "At Zr, a coarser mesh of k-points may change the gradient by up to a quarter, or by 0.04 × 10²¹ V/m² where it is small.", "The remaining notes are on the crystal's structure and ground state.", "Another structure of this formula, one built by analogy with a form of Hf₃N₂, in space group R-3m, lies 16 meV per atom below the crystal."]}, "run_times": {"this_property": ["r²SCAN single point with electric field gradients, 2 runs (10 atoms): 8 s (11×11×11 k-mesh) and 12 s (15×15×15 k-mesh) on 16 vCPUs (AMD EPYC).", "r²SCAN single point (10 atoms, 9×9×9 k-mesh): 18 s on 4 vCPUs (AMD EPYC).", "Together these used 6.5 vCPU-minutes."]}}